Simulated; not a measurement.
{"series": "Wet etching by HCl, with 3 further water molecules: Si(NH₂)₃ bound to SiH₃ through a bridge", "what_changes": "the bridge", "about": "These values are gathered from the members' own records, and the series may have further members that aren't given here. A pair of members is compared in the methods that have both. The methods disagree on it if two put it in opposite orders, each by more than any stated margin, and it's otherwise too close to tell if one is within that margin. Signs are counted likewise. A percentage is null where the mean size is within the margin. Agreement between methods doesn't show that they're right.", "quantities": [{"quantity": "the free energy of the whole reaction with the neutral reagent, between separate molecules with no explicit water at 25 °C, in kJ/mol", "methods_and_checks": ["Each cluster is a free molecule, whose name gives the bond that breaks after a dash, or as atoms 1 and 2 of its SMILES, and one step's rate isn't a film's etch rate. The functionals' values are def2-TZVPD single points by PySCF 2.15.1, in SMD water unless another continuum is named, on B3LYP-D4's structures, which a learned potential proposed, and with B3LYP-D4's vibrations. Any CCSD(T) is Psi4 1.11's DLPNO, with MP2's correction to the basis limit and ωB97M-V's solvation. The separate reactants are the cluster alone, and the etchant with its waters, each at 1 mol/L but for water, which is pure.", "Against eight measured equilibria, ωB97M-V's net reactions are 28 kJ/mol (109%) too favourable for the four in which HF replaces a borate's OH, and 6 (47%) off on average for the rest."], "members": [{"member": "Si(NH₂)₃–NHSiH₃", "ωB97M-V": -45.1, "PBE0-D3(BJ)": -47.6, "r²SCAN-D4": -47.2, "LC-ωPBE-D3(BJ)": -43.2, "CCSD(T)": -42.3, "ωB97M-V in C-PCM": -42.7}, {"member": "Si(NH₂)₃–N(SiH₃)₂", "ωB97M-V": -44.9, "PBE0-D3(BJ)": -46.8, "r²SCAN-D4": -48.2, "LC-ωPBE-D3(BJ)": -40.6, "CCSD(T)": -43.8, "ωB97M-V in C-PCM": -42.6}], "agreement": {"margin": 4.0, "all methods": {"on_each_member's_sign": {"agree": 2, "disagree": 0}, "on_each_pair's_order": {"agree": 0, "disagree": 0, "too_close_to_tell": 1}}, "PBE0-D3(BJ) against ωB97M-V": {"on_each_member's_sign": {"agree": 2, "disagree": 0}, "on_each_pair's_order": {"agree": 0, "disagree": 0, "too_close_to_tell": 1}, "mean_difference": -2.2, "mean_absolute_difference_as_percent_of_the_mean_size": 4.9, "mean_absolute_difference_in_changes_between_members_as_percent_of_their_mean_size": null}, "r²SCAN-D4 against ωB97M-V": {"on_each_member's_sign": {"agree": 2, "disagree": 0}, "on_each_pair's_order": {"agree": 0, "disagree": 0, "too_close_to_tell": 1}, "mean_difference": -2.7, "mean_absolute_difference_as_percent_of_the_mean_size": 6.0, "mean_absolute_difference_in_changes_between_members_as_percent_of_their_mean_size": null}, "LC-ωPBE-D3(BJ) against ωB97M-V": {"on_each_member's_sign": {"agree": 2, "disagree": 0}, "on_each_pair's_order": {"agree": 0, "disagree": 0, "too_close_to_tell": 1}, "mean_difference": 3.1, "mean_absolute_difference_as_percent_of_the_mean_size": 6.9, "mean_absolute_difference_in_changes_between_members_as_percent_of_their_mean_size": null}, "CCSD(T) against ωB97M-V": {"on_each_member's_sign": {"agree": 2, "disagree": 0}, "on_each_pair's_order": {"agree": 0, "disagree": 0, "too_close_to_tell": 1}, "mean_difference": 1.95, "mean_absolute_difference_as_percent_of_the_mean_size": 4.3, "mean_absolute_difference_in_changes_between_members_as_percent_of_their_mean_size": null}, "ωB97M-V in C-PCM against ωB97M-V": {"on_each_member's_sign": {"agree": 2, "disagree": 0}, "on_each_pair's_order": {"agree": 0, "disagree": 0, "too_close_to_tell": 1}, "mean_difference": 2.35, "mean_absolute_difference_as_percent_of_the_mean_size": 5.2, "mean_absolute_difference_in_changes_between_members_as_percent_of_their_mean_size": null}}}]}